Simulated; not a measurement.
{"formula": "CaFeAl9", "space_group": "P6_3/mmc", "property": "magnetic ground state among collinear orders", "method": {"name": "r²SCAN", "program": "dft", "known_error": "On metals of V to Ni other than oxides and halides in our tests, it told rightly whether a magnet has a net moment or is an antiferromagnet in 82 of 96, made strong magnets' net moments 14% too large on average, and gave moments to 13 of 22 that have no magnetic order. Its competing phases and elements may have used any of our builds. Put on one zero, their energies agreed within 0.13 meV per atom in nine of ten, but about one magnetic run in fifty ended in another state."}, "notes": ["r²SCAN puts the magnetic metals Cr, Fe and Co too low in energy beside many of their compounds, so one that has been made can seem unstable, most of all where that element is among its competing phases."], "values": {"magnetic_order": "none", "kind_of_order_is_decided_in_this_method": true, "net_moment_μB_per_formula_unit": 0.0}, "structure": {"cell": {"a": 7.414, "c": 8.078}, "sites": [["Ca", "2b", 0, 0, 0.25], ["Fe", "2c", "1/3", "2/3", 0.25], ["Al", "6h", 0.5233, 0.0466, 0.25], ["Al", "12k", 0.2096, 0.4192, 0.0217]], "relaxed_in": "r²SCAN", "starting_structure": "a guess, made by putting other elements into another crystal's structure, and relaxing or resizing it with learned potentials"}, "ground_state": {"method": "r²SCAN", "program": "dft", "energy_above_hull_meV_per_atom": 15}, "notes_on_the_results": {"notes": ["No lower state came from starting with parallel or opposed spins."]}}